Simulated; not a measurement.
{"formula": "CdMnCl4", "space_group": "R-3m", "property": "magnetic ordering temperature, exchange couplings and magnons", "method": {"name": "r²SCAN+U+rVV10 (U = 1.7 eV on Mn) fit to collinear orders' energies, with a classical Monte Carlo", "program": "The DFT code and UppASD 6.0.2", "known_error": "On oxides and fluorides with a U it was mostly too low, and came within a quarter of the measured ordering temperature for 7 of 9 in our first test but only 1 of 11 in a second, where it gave 0.1 to 2 times the measured one, and it was far too high for a ferromagnetic iodide."}, "notes": ["These values belong to the calculated collinear order, which may well not be the real one, and another order would have others.", "The couplings are from the energies of collinear orders, with the relaxed crystal held. 14 runs were made, in cells of up to 24 atoms. The k-meshes have 15 to 49 points.", "The Curie–Weiss temperature is much rougher than an ordering temperature, and can have the wrong sign where couplings compete.", "A coupling's neighbours are the number of such pairs that an atom of its first site has, on average.", "With the same couplings, quantum spins S would have mean-field and Curie–Weiss temperatures (S + 1)/S times as large as these classical ones.", "With a U the couplings and magnons may still be too strong. Classical spins order too low, which can hide that in the temperature.", "The remaining notes are on the crystal's structure and ground state.", "In our tests on five chlorides and bromides, the gap in r²SCAN with a U was up to 1.5 eV too narrow.", "r²SCAN+U+rVV10 can choose the wrong magnetic order, or give one to a crystal that really has none."], "caution": "Some of these results are doubtful; see the notes after them.", "structure": {"cell": {"a": 3.76, "c": 34.96}, "sites": [["Cd", "3a", 0, 0, 0], ["Mn", "3b", 0, 0, 0.5], ["Cl", "6c", 0, 0, 0.2055], ["Cl", "6c", 0, 0, 0.3755]], "relaxed_in": "r²SCAN+U+rVV10 (U = 1.7 eV on Mn)", "starting_structure": "a calculated one, made by putting other elements into a structure from the Materials Project or the Crystallography Open Database and relaxing it with the learned potential PET-OMat"}, "values": {"curie_temperature_K": 7.3, "mean_field_temperature_K": 21, "curie_weiss_temperature_K": 21, "model_keeps_the_order": true, "magnon_bandwidth_meV": 3.4, "mean_spins_with_what_they_induce_μB": {"Mn": 5.0}, "chief_couplings": [{"pair": "Mn–Mn", "distance_Å": 3.76, "neighbours": 6, "J_meV": 1.05}, {"pair": "Mn–Mn", "distance_Å": 6.51, "neighbours": 6, "J_meV": 0.0}, {"pair": "Mn–Mn", "distance_Å": 7.52, "neighbours": 6, "J_meV": -0.14}]}, "ground_state": {"method": "r²SCAN+U+rVV10", "program": "dft", "energy_above_hull_meV_per_atom": 4, "magnetic_order": "ferromagnetic", "kind_of_order_is_decided_in_this_method": false}, "notes_on_the_results": {"notes": ["They are fitted to E = −Σ J e·e over pairs of unit vectors, so a positive J favours parallel spins. There are 4 couplings, out to 11.9 Å, which take in those of longer bonds. Of the couplings, 1 is too small to tell from none, and taken as none. The fit misses the energies by 0.00 meV per spin, where those energies span 4.2 meV per spin.", "All of one atom's couplings add up to: Mn +5.47 meV.", "In the model this order is stable against every small turn, so no spiral, canting or other order lies lower.", "In one direction its order has next to no stiffness, since its layers or chains are hardly coupled or since couplings cancel, and a lone layer or chain of such spins never quite orders. So the Monte Carlo's figure is only an estimate: the temperature at which the order spreads across the finite sample that was simulated, or across one of its layers. Whether and where the real crystal orders would depend on its anisotropy and on quantum fluctuations, which are left out.", "The magnons are from linear spin-wave theory without anisotropy, and some spins twist almost freely, at least in one direction, so no stiffness is given for the long waves.", "The remaining notes are on the crystal's structure and ground state.", "The magnetic order is undecided, since the lowest states are too close to rank with confidence.", "The gap depends on the order: in r²SCAN+U+rVV10 and on the same k-points, another state, with opposed spins and no net moment, has a gap that is 0.05 eV wider."]}, "run_times": {"this_property": ["r²SCAN+U+rVV10 single point, 6 runs (12 atoms, spin-polarised): from 5 s (49 k-points) to 9 s (36 k-points) on 4 vCPUs (AMD EPYC), summing to 41 s.", "r²SCAN+U+rVV10 single point, 8 runs (24 atoms, spin-polarised): from 7 s (15 k-points) to 13 s (20 k-points) on 16 vCPUs, summing to 78 s.", "UppASD, classical Heisenberg Monte Carlo temperature scan with the model's ground state and spin waves (1 spin and 9 couplings per cell, supercells of some thousands of spins): 47 s on 16 vCPUs (AMD EPYC).", "Together these used 36 vCPU-minutes."]}}